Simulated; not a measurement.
{"formula": "EuCoTeO6", "space_group": "P-31c", "property": "band gap", "method": {"name": "HSE06, without phonons or spin–orbit coupling", "program": "dft", "known_error": "We have no test on trivalent europium, whose empty 4f level may set the gap, and in our tests on three chalcogenides of divalent europium, whose gaps start from 4f levels, HSE06 was 1 to 1.5 eV narrower than the measured gap."}, "notes": ["If this gap lies between the filled and the empty d levels of Co, HSE06 may overstate it, since in pyrite it sets such levels over 1 eV farther apart than GW does (Zhang and Jiang, 2021, Front. Chem. 9, 747972).", "HSE06's band edges were sought on its k-mesh, at points where the ground state's bands lie at or near their edges, and where its own levels pointed to a narrower gap. So a place that symmetry doesn't fix is usually taken from those bands, and is only rough.", "Spin–orbit coupling, which is left out, splits a partly filled f shell, and may change this gap markedly.", "Coordinates of k are in the reciprocal axes of the conventional cell.", "The remaining notes are on the crystal's structure and ground state.", "r²SCAN puts Eu's filled 4f levels too high, which narrows the gap of a compound of divalent Eu or closes it, and its volume can be 5% too small. It also binds trivalent Eu too weakly, by about 0.6 eV for each Eu atom beyond its usual error, in our test against measurement.", "r²SCAN+U can choose the wrong magnetic order, or give one to a crystal that really has none."], "caution": "The crystal's structure or ground state is in some doubt; see the notes after the results.", "values": {"band_gap_eV": 2.75, "gap_type": "indirect, but nearly direct", "valence_top_at": "near k = (0.6, −0.3, 0.5)", "conduction_bottom_at": "L", "least_direct_gap_eV": 2.77, "least_direct_gap_at": "near k = (0.6, −0.3, 0.5)", "band_gap_with_spin_orbit_eV": null, "sizes_of_the_largest_moments_within_atomic_spheres_μB": {"Eu": 5.91}}, "structure": {"cell": {"a": 5.023, "c": 10.108}, "sites": [["Eu", "2b", 0, 0, 0], ["Co", "2c", "1/3", "2/3", 0.25], ["Te", "2d", "2/3", "1/3", 0.25], ["O", "12i", 0.0027, 0.3693, 0.1443]], "relaxed_in": "r²SCAN+U (U = 2.3 eV on Co)", "starting_structure": "a guess, made by putting other elements into another crystal's structure, and relaxing or resizing it with learned potentials"}, "ground_state": {"method": "r²SCAN+U", "program": "dft", "energy_above_hull_meV_per_atom": 0, "band_gap_eV": 0.45, "band_gap_with_spin_orbit_eV": 0.47, "magnetic_order": "antiferromagnetic"}, "notes_on_the_results": {"notes": ["HSE06 with spin–orbit coupling isn't set up here for magnets. The change that the coupling makes in r²SCAN+U would leave a gap of 2.76 eV, but what it does to this partly filled shell there needn't hold in HSE06.", "The remaining notes are on the crystal's structure and ground state.", "Its Eu has a moment of about 6 μB, which marks it as trivalent, or nearly so. The real trivalent ion has no moment in its ground state, since its orbital moment, which is left out here, cancels its spin. r²SCAN+U also puts its one empty majority-spin 4f level at or just above the Fermi level, which closes any real gap or makes it far too narrow.", "A distortion to a lower symmetry strains the crystal by up to 0.5% and shifts atoms by up to 0.01 Å, which is averaged out in the structure that is given."]}, "run_times": {"this_property": ["HSE06 single point with band energies (18 atoms, 30 k-points, bands at 8 k-points, spin-polarised): 3.2 min on 16 vCPUs (Intel Xeon)."]}}